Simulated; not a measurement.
{"formula": "SrY2Si3O10", "space_group": "P-1", "property": "orbital make-up of the electronic states", "method": {"name": "r²SCAN, with Löwdin's projections of the states", "program": "our DFT code", "known_error": "In our tests on 61 crystals, our DFT code and VASP agreed within 0.05 eV on a centre and 1 point on a share nine times in ten, but another choice of orbitals often changes a share by 10 to 60% of itself, and typically moves a centre by 0.1 eV, or by 0.3 for an early metal's d and 0.7 for a metal's p."}, "notes": ["Our DFT code projects the states on free atoms' orbitals, made orthogonal by Löwdin's method, and our own script averages over energy, so counts and shares are approximate.", "A shell's centre is the mean energy of the middle 80% of its filled states, over all its element's atoms, and its marks are the means around their 10% and 90% points. Its count includes its share of the bonds, so a formally empty shell has one too.", "What a shell has below the lowest energy that is counted, as in the 2s bands of N, O and F, is left out, so its count can be short.", "Energies are from the valence-band top, and states are counted down to −12 eV. A shell may have gaps between its marks, so its centre is a mean and needn't be a level. Weight in a distant band can pull a mark far out, and the centre too.", "The shares of the highest filled and the lowest empty state are means over any states that are degenerate with them. Those within 0.3 eV can differ, since a flatter band nearby can outweigh that state.", "The empty d shell of Sr is projected on for the shares, and not for the counts.", "The d shells of Sr and Y are wide enough to take in part of the neighbours' states, so their weight in the filled states can be too high.", "The remaining notes are on the crystal's structure and ground state.", "The gap in r²SCAN is typically 20 to 30% too narrow, by our tests."], "caution": "Some of these results are doubtful; see the notes after them.", "values": {"filled_shells": {"Y 4d": {"electrons_per_atom": 1.1, "centre_eV": -2.71, "lower_mark_eV": -4.7, "upper_mark_eV": -0.9}, "Si 3p": {"electrons_per_atom": 0.9, "centre_eV": -3.92, "lower_mark_eV": -6.1, "upper_mark_eV": -1.9}, "O 2p": {"electrons_per_atom": 5.1, "centre_eV": -2.24, "lower_mark_eV": -5.0, "upper_mark_eV": -0.5}}, "shares_within_0.3_eV_of_the_valence_band_top_percent": {"O 2p": 96, "Y 4d": 2, "Sr 4d": 1, "the rest": 2}, "shares_within_0.3_eV_of_the_conduction_band_bottom_percent": {"Y 4d": 17, "O 2p": 4, "Sr 4d": 1, "Si 3p": 1, "the rest": 76}, "shares_of_the_highest_filled_state_percent": {"O 2p": 97, "Y 4d": 1, "the rest": 2}, "shares_of_the_lowest_empty_state_percent": {"Y 4d": 11, "O 2p": 2, "Sr 4d": 1, "Si 3p": 1, "the rest": 85}}, "structure": {"cell": {"a": 6.763, "b": 6.9, "c": 9.283, "alpha": 72.31, "beta": 86.37, "gamma": 88.04}, "sites": [["Sr", "2i", 0.0978, 0.4056, 0.318], ["Y", "2i", 0.3406, 0.2371, 0.6903], ["Y", "2i", 0.361, 0.7459, 0.9927], ["Si", "2i", 0.1651, 0.8584, 0.3319], ["Si", "2i", 0.1726, 0.2273, 0.0412], ["Si", "2i", 0.3789, 0.755, 0.6273], ["O", "2i", 0.0303, 0.2781, 0.6181], ["O", "2i", 0.0329, 0.7088, 0.037], ["O", "2i", 0.1154, 0.0856, 0.2195], ["O", "2i", 0.2396, 0.886, 0.4883], ["O", "2i", 0.2696, 0.5446, 0.7167], ["O", "2i", 0.3184, 0.3994, 0.0656], ["O", "2i", 0.3226, 0.1029, 0.9545], ["O", "2i", 0.3308, 0.7427, 0.2506], ["O", "2i", 0.386, 0.8944, 0.7405], ["O", "2i", 0.4117, 0.2928, 0.4483]], "relaxed_in": "r²SCAN", "starting_structure": "a measured one from the Crystallography Open Database"}, "ground_state": {"method": "r²SCAN", "program": "our DFT code", "energy_above_hull_meV_per_atom": 0, "magnetic_order": "none"}, "notes_on_the_results": {"notes": ["The rest of the states lies in shells that aren't named, such as most elements' outer s, or in no orbital, as between the atoms. At the conduction-band bottom it is so large that the named shells are a poor description. Most metals' empty p shells aren't projected on, so their neighbours' counts and shares take in part of that weight."]}, "run_times": {"this_property": ["Our DFT code, r²SCAN single point with density of states, 2 runs (32 atoms, 48 k-points, 567-point k-mesh for the density of states): 79 s to 3.0 min each on 16 vCPUs.", "Of these, the runs added for the analysis of the shells used 21 vCPU-minutes.", "Of these, the runs added for the analysis of the band edges used 47 vCPU-minutes."]}}